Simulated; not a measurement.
{"formula": "Si", "space_group": "Fd-3m", "property": "relaxed structure and ground state", "method": {"name": "rev-vdW-DF2", "program": "VASP 6.6.1", "in_general": "The crystal is relaxed with density functional theory in VASP, a plane-wave PAW code, using rev-vdW-DF2, a nonlocal van der Waals functional, with spin. DFT starts from a learned potential's guess (PET-MAD or PET-OMat) where that lies near the starting structure, and from the starting structure too where the guess goes far. A few collinear magnetic orders are tried wherever a moment survives, and the relaxation keeps the starting symmetry unless such an order lowers it. All this is at 0 K, for perfectly ordered crystals, without zero-point energy, spin–orbit coupling or a Hubbard U. VASP gives the energies, forces and stresses, and our own optimiser moves the atoms and the cell, with the stress corrected for the finite cutoff."}, "structure": {"origin_choice": 2, "cell": {"a": 5.457}, "sites": [["Si", "8a", 0.125, 0.125, 0.125]], "relaxed_in": "rev-vdW-DF2", "starting_structure": "a measured one from the Crystallography Open Database", "before_relaxation": {"space_group": "Fd-3m", "origin_choice": 2, "cell": {"a": 5.431}, "sites": [["Si", "8a", 0.125, 0.125, 0.125]]}}, "values": {"volume_Å3_per_atom": 20.31, "density_g_per_cm3": 2.3, "formation_energy_eV_per_atom": 0.0, "band_gap_eV": 0.6, "least_direct_gap_eV": 2.59, "magnetic_order": "none"}, "measured": ["Measured at an unlisted temperature: a = 5.431 Å (Nyman et al., Journal of the American Chemical Society, 2009; COD 4104917). The relaxed volume is 1.4% larger."], "notes_on_the_results": {"notes": ["Relaxed Si: space group Fd-3m, 2 atoms in the primitive cell, 20.31 Å³ per atom, 2.30 g/cm³", "Neighbours: Si has 4 Si at 2.36 Å [tetrahedron].", "Formation energy: 0.000 eV per atom, from Si (space group Fd-3m).", "Magnetism: no moments survive from a start with parallel spins.", "Band gap (rev-vdW-DF2): 0.60 eV, indirect, from Γ to a point near k = (0.86, 0, 0). The least direct gap is 2.59 eV, at Γ. Here k is in the reciprocal axes of the conventional cell."]}, "run_times": {"this_calculation": ["VASP, rev-vdW-DF2 single point, 2 runs (2 atoms): 6 s (5×5×5 k-mesh, spin-polarised, light settings) and 7 s (8×8×8 k-mesh) on 16 vCPUs (AMD EPYC).", "The learned potential PET-OMat, finite-difference Hessian to precondition DFT's relaxation (2 atoms): 8 s on 4 vCPUs (AMD EPYC).", "VASP, rev-vdW-DF2 relaxation (2 atoms, 6×6×6 k-mesh, 3 steps): 15 s on 16 vCPUs (AMD EPYC).", "VASP, rev-vdW-DF2 single point with band energies (2 atoms, 8×8×8 k-mesh, bands at 139 k-points): 16 s on 16 vCPUs (AMD EPYC).", "Together these used 12 vCPU-minutes."]}}